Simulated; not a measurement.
{"formula": "Cd4Te3Se", "space_group": "P-43m", "property": "thermal expansion", "method": {"name": "the quasi-harmonic approximation to first order (Grüneisen's relation), by finite displacements in r²SCAN+rVV10", "program": "The DFT code for the forces and stresses, with our own scripts for the phonons and their sums", "known_error": "In our test of r²SCAN on 31 insulators without moments, mostly simple and all bonded in three dimensions, the mean coefficient near 300 K was typically 9% from the measured one, and nine in ten were within 20%."}, "notes": ["The phonons are frozen waves at 5 special wavevectors, in supercells of up to 32 atoms, with the crystal pulled and pushed by up to 0.8%.", "The modes and the stiffness are kept as at 0 K, so above 300 K a real crystal's coefficient usually rises further than these do.", "The full quasi-harmonic approximation, which lets the crystal soften as it swells and here, as a simplification, takes each frequency as a straight line in the strain, tends to overshoot in insulators.", "The listed modes are at the volume of 0 K, and their Grüneisen parameters are for pressure from all sides. A single mode's is less sure than a group's, above all at a low frequency.", "Left out are defects, melting and other changes of phase, and any anharmonicity beyond the modes' shift with strain.", "A mean coefficient is over the directions, and at one temperature unless a range is named. The bulk moduli are Reuss's bound. Those at 0 and 300 K are the static lattice's at those temperatures' volumes, so they have only the softening that comes from swelling. The modes are grouped by frequency, and their Grüneisen parameters are weighted by heat capacity. Those, the thermal pressures and any compliances are at the volume of 0 K with zero-point motion, and the mean coefficient is the thermal pressure over three times the modulus there.", "Wavevectors q are in the reciprocal axes of the conventional cell.", "The values leave out spin–orbit coupling.", "The remaining notes are on the crystal's structure and ground state.", "Without spin–orbit coupling, a narrow gap in r²SCAN+rVV10 of a compound of Sb, Te, Hg or Tl can be too wide as well as too narrow.", "With spin–orbit coupling a gap in r²SCAN+rVV10 is usually too narrow, so it needn't be nearer the real one than the gap without."], "values": {"mean_linear_expansion_at_300_K_1e-6_per_K": 4.4, "mean_linear_expansion_by_temperature_1e-6_per_K": {"100 K": 1.9, "200 K": 4.0, "300 K": 4.4, "400 K": 4.6, "500 K": 4.7, "700 K": 4.7, "1000 K": 4.8, "1300 K": 4.8}, "mean_linear_expansion_from_300_to_1000_K_1e-6_per_K": 4.7, "fully_quasi_harmonic_expansion_at_300_K_1e-6_per_K": 4.6, "mean_gruneisen_parameter_at_300_K": 0.49, "mean_frequency_by_third_of_the_modes_cm-1": {"lowest": 38, "middle": 121, "highest": 159}, "gruneisen_parameter_by_third_of_the_modes": {"lowest": -1.6, "middle": 1.4, "highest": 1.8}, "part_of_mean_expansion_by_third_of_the_modes_1e-6_per_K": {"lowest": -5.1, "middle": 4.2, "highest": 5.4}, "thermal_pressure_at_300_K_MPa_per_K": 0.59, "zero_point_swelling_percent_of_volume": 0.27, "volume_at_300_K_Å3_per_atom": 33.13, "density_at_300_K_g_per_cm3": 5.71, "static_bulk_modulus_GPa": 45, "bulk_modulus_at_0_K_GPa": 45, "bulk_modulus_at_300_K_GPa": 44, "heat_capacity_at_constant_pressure_at_300_K_J_per_K_mol_atoms": 24.3, "specific_heat_at_300_K_J_per_g_K": 0.214, "calculated_wavevectors": [{"at": "q = (1/4, 0, 0)", "percent_of_zone": 12.5, "modes_as_cm-1_and_gruneisen_parameter": [[21, -1.1], [21, -1.1], [35, -3.1], [35, -3.1], [39, -2.3], [39, -2.3], [40, 1.0], [43, -2.1], [43, -1.6], [110, 1.3], [126, 1.2], [127, 1.3], [133, 1.5], [133, 1.5], [144, 1.8], [144, 1.8], [150, 1.5], [151, 2.0], [151, 2.0], [151, 2.0], [159, 1.6], [169, 2.0], [169, 2.0], [181, 1.51]]}, {"at": "q = (1/4, 1/4, 0)", "percent_of_zone": 25.0, "modes_as_cm-1_and_gruneisen_parameter": [[20, -1.6], [31, -0.7], [35, -3.1], [39, -2.1], [39, -1.9], [42, -1.8], [43, -1.6], [50, -1.1], [58, 1.1], [108, 1.3], [108, 1.2], [121, 1.2], [135, 1.5], [143, 1.7], [144, 1.7], [145, 1.7], [148, 1.6], [148, 2.0], [152, 2.0], [152, 1.9], [160, 1.6], [169, 1.9], [170, 1.95], [179, 1.6]]}, {"at": "q = (1/2, 1/4, 0)", "percent_of_zone": 25.0, "modes_as_cm-1_and_gruneisen_parameter": [[32, -1.6], [33, -1.6], [39, -1.6], [39, -1.7], [39, -1.0], [42, -1.1], [51, -0.9], [51, -1.0], [80, 1.2], [85, 1.2], [110, 1.2], [111, 1.2], [138, 1.5], [139, 1.6], [145, 1.8], [146, 1.9], [147, 2.0], [151, 1.8], [152, 1.9], [152, 1.8], [160, 1.5], [171, 1.91], [172, 1.83], [176, 1.67]]}, {"at": "q = (1/2, 1/4, 1/4)", "percent_of_zone": 25.0, "modes_as_cm-1_and_gruneisen_parameter": [[29, -2.9], [32, -2.2], [35, -1.8], [36, -1.1], [37, -2.1], [38, -1.1], [48, -0.9], [48, -0.9], [89, 1.0], [94, 1.0], [107, 1.1], [109, 1.0], [142, 1.6], [143, 1.6], [145, 1.9], [146, 2.0], [147, 1.8], [149, 1.8], [151, 1.8], [152, 1.9], [157, 1.5], [168, 1.9], [172, 1.81], [173, 1.79]]}, {"at": "q = (1/2, 1/2, 1/4)", "percent_of_zone": 12.5, "modes_as_cm-1_and_gruneisen_parameter": [[29, -2.9], [30, -2.8], [31, -2.5], [31, -2.5], [37, -1.4], [40, -1.2], [40, -1.2], [41, -1.2], [98, 0.9], [104, 0.8], [104, 0.8], [105, 0.9], [144, 2.0], [146, 1.8], [146, 1.8], [146, 1.8], [146, 1.7], [149, 1.6], [150, 1.9], [150, 1.9], [155, 1.7], [169, 1.9], [170, 1.86], [170, 1.86]]}]}, "structure": {"cell": {"a": 6.414}, "sites": [["Cd", "4e", 0.2409, 0.2409, 0.2409], ["Te", "3c", 0, 0.5, 0.5], ["Se", "1a", 0, 0, 0]], "relaxed_in": "r²SCAN+rVV10", "starting_structure": "an ordered model of a disordered alloy, made by putting other elements into a structure from the Materials Project or the Crystallography Open Database and relaxing it with the learned potential PET-OMat"}, "ground_state": {"method": "r²SCAN+rVV10", "program": "dft", "energy_above_hull_meV_per_atom": 11, "magnetic_order": "none"}, "notes_on_the_results": {"notes": ["As a check, a set that samples the zone more coarsely (2 special wavevectors, in supercells of up to 32 atoms) gives a mean coefficient of 4.4 × 10⁻⁶/K and a mean Grüneisen parameter of 0.48. Both sets were chosen by the learned potentials PET-OMAD and PET-MAD, which give 5.2 and 2.9 × 10⁻⁶/K for the mean coefficient, on structures that the potentials relaxed and DFT didn't.", "In the coarser set of wavevectors, the Grüneisen parameters of the groups of modes differ by up to 0.03, and their mean frequencies by up to 1%.", "Modes with a negative Grüneisen parameter, which stiffen as the crystal swells, take 5.2 × 10⁻⁶/K from the mean coefficient, which is 54% of what the rest adds. In the coarser set that share is 54%. They lie at 37 cm⁻¹ on average, with 60% of their kinetic energy on Cd.", "In DFT the crystal has no imaginary mode at the wavevectors that were calculated for these numbers, near the volume that zero-point motion gives it. It is stable throughout the zone in the learned potentials PET-OMAD, PET-MAD and PET-OMat, on structures that the potentials relaxed and DFT didn't.", "A separate calculation of its harmonic spectrum, by frozen waves, found no imaginary mode at its own wavevectors."]}, "run_times": {"this_property": ["The learned potential PET-OMAD, relaxation, and quasi-harmonic phonons in supercells (8-atom unit cell): 46 s on 4 vCPUs (AMD EPYC).", "The learned potential PET-MAD, relaxation, and quasi-harmonic phonons in supercells (8-atom unit cell): 70 s on 4 vCPUs (AMD EPYC).", "The learned potential PET-OMat, relaxation, and quasi-harmonic phonons in supercells (8-atom unit cell): 50 s on 4 vCPUs (Intel Xeon).", "r²SCAN+rVV10 single point, 8 runs (8 atoms, 5×5×5 k-mesh): 16 to 27 s each on 4 vCPUs (AMD EPYC), summing to 2.7 min.", "r²SCAN+rVV10 single point, 58 runs (32 atoms): from 44 s (24 k-points) to 1.8 min (36 k-points) on 16 vCPUs (AMD EPYC), summing to 73 min.", "Together these used 20 vCPU-hours."]}}